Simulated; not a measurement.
{"reaction": "[BeCl2]2 → 2 BeCl2", "what": "Splitting the dimer of beryllium dichloride, in the gas", "about": "Each species is calculated as one uncharged molecule in vacuum, in its lowest form found, whatever its form in a real solid, liquid or vapour. Molecules are chosen to fill series, and some have never been made.", "series": ["Splitting the dimer of MCl2, in the gas", "Splitting the dimer of BeZ2, in the gas"], "method": {"program": "The DFT code, in Gaussian basis sets, with all electrons and scalar relativity (X2C).", "structures": "Shapes, conformers and spins were searched with the learned potential OrbMol-v2. The lowest few of each spin were then relaxed in PBE0-D3(BJ), which also gave the harmonic vibrations. That used x2c-TZVPPall on C and H, and the energies' basis on other atoms.", "energies": "Single points on those structures, each with a search for lower electronic states, in x2c-TZVPPall (quadruple zeta from K on) with added diffuse functions, and with no counterpoise correction. Open shells are unrestricted, and so is a singlet where that lowers it. Each species has the spin that is lowest in ωB97M-V, which is the main method. ωB97M(2) is a double hybrid.", "CCSD(T)": "On restricted Hartree–Fock orbitals, in x2c-TZVPPall, plus MP2's change on going to x2c-QZVPPall with added diffuse functions. Hf to Hg instead have cc-pwCVTZ-PP and cc-pwCVQZ-PP, with core potentials. The valence is correlated, with any shells just under it, and the rest is frozen. It isn't extrapolated to a complete basis.", "thermal_terms": "An ideal gas at 1 bar, of rigid rotors with PBE0-D3(BJ)'s unscaled harmonic vibrations. The entropy of modes under about 100 cm⁻¹ is damped by Grimme's formula. Only one conformer counts, so entropies and free energies of floppy molecules are rough. All the methods share these terms, and the spin–orbit shift.", "charges_and_bond_orders": "Intrinsic charges and spin populations come from the DFT code's own form of intrinsic atomic orbitals, and bond orders are Wiberg–Mayer indices in similar orbitals.", "spin_orbit_coupling": "Only degenerate radicals' first-order lowering is counted, from their PBE0 orbitals, or for a free atom from the DFT code's built-in PBE atom."}, "check_against_measurements": "This reaction counts as unchecked, as the check had too few cases like it. On 20 measured enthalpies of splitting dimers (halides of Li, Na, K, Al, Ga, In, Sn and Fe, and Al2Me6), ωB97M-V is off by a mean of 5 kJ/mol (3.1%), and passes the marks that were set beforehand.", "check_of_the_search": "Of 139 random reactions that were searched again, with 2.5 times the effort and other random starts, 0 of 263 species and 2 of 32 saddles came out over 4 kJ/mol lower. The largest fall in a barrier was 41 kJ/mol (13%). The reaction enthalpies moved by a mean of 0.1 kJ/mol (0.04%). That leaves out 1 whose repeat hadn't ended.", "products_less_reactants": {"enthalpy_at_298_K_kJ_per_mol": {"ωB97M-V": 103.2, "PBE0-D3(BJ)": 113.7, "r²SCAN-D4": 106.6, "ωB97M(2)": 102.4, "CCSD(T)": 103.0}, "agreement": "The 5 values agree on its sign. They span 11 kJ/mol, or 11% of ωB97M-V's.", "its_parts_kJ_per_mol": {"ωB97M-V electronic energy": 105.7, "spin–orbit shift": 0.0, "PBE0-D3(BJ) zero-point energy": -4.2, "heating to 298 K": 1.7}, "PBE0-D3(BJ)_entropy_at_298_K_J_per_mol_K": 141, "ωB97M-V_Gibbs_energy_at_1_bar_kJ_per_mol": {"298 K": 61, "500 K": 32, "700 K": 2}, "D3(BJ)_dispersion's_part_of_PBE0's_value_kJ_per_mol": 12.3}, "ceilings_on_the_rate": {"method": "A rough ceiling, as no path was searched: the equilibrium constant, times the rate at which the two products would rejoin if every collision of hard spheres 5 Å across did so, and at most kT/h. A barrier to rejoining, a change of spin or the need to line up makes the real rate lower, perhaps by powers of ten. It's the forward rate alone, in the high-pressure limit, so a small molecule at a reactor's pressure can be far slower, and a surface far faster. The rates aren't checked against measurements, and an error of 10 kJ/mol changes one 8-fold at 300 °C. The methods share their entropies, whose error can be tenfold too, and isn't in the spread.", "200 °C": {"log10_of_the_rate_per_s": {"ωB97M-V": 5.5, "PBE0-D3(BJ)": 4.4, "r²SCAN-D4": 5.2, "ωB97M(2)": 5.6, "CCSD(T)": 5.6}, "spread_across_methods_in_powers_of_ten": 1.3, "in_ωB97M-V": {"set_by": "the products' parting", "ΔH_kJ_per_mol": 102, "log10_of_the_prefactor_of_exp(−ΔH/RT)_per_s": 16.8}}, "300 °C": {"log10_of_the_rate_per_s": {"ωB97M-V": 7.5, "PBE0-D3(BJ)": 6.6, "r²SCAN-D4": 7.2, "ωB97M(2)": 7.6, "CCSD(T)": 7.5}, "spread_across_methods_in_powers_of_ten": 1.0, "in_ωB97M-V": {"set_by": "the products' parting", "ΔH_kJ_per_mol": 101, "log10_of_the_prefactor_of_exp(−ΔH/RT)_per_s": 16.8}}, "400 °C": {"log10_of_the_rate_per_s": {"ωB97M-V": 8.9, "PBE0-D3(BJ)": 8.1, "r²SCAN-D4": 8.6, "ωB97M(2)": 9.0, "CCSD(T)": 8.9}, "spread_across_methods_in_powers_of_ten": 0.9, "in_ωB97M-V": {"set_by": "the products' parting", "ΔH_kJ_per_mol": 101, "log10_of_the_prefactor_of_exp(−ΔH/RT)_per_s": 16.7}}}, "species": [{"species": "[BeCl2]2", "name": "beryllium dichloride dimer", "formula": "Be2Cl4", "spin": "singlet", "starts_relaxed": {"by the learned potential": 56, "by DFT, until clearly higher": 3}, "in_PBE0-D3(BJ)": {"bonds_to_the_centre": [{"ligand": "Cl", "count": 2, "distances_Å": {"Be–Cl": 1.822}, "bond_order": 0.5, "relaxed_force_constant_N_per_m": 288, "ligand's_intrinsic_charge_e": -0.78}, {"ligand": "Cl", "count": 2, "binds": "bridging", "distances_Å": {"Be–Cl": [1.993, 1.993]}, "sum_of_those_bonds'_orders": 0.61, "ligand's_intrinsic_charge_e": -0.71}], "angles_degrees": {"Cl–Be–Cl": [101, 130]}, "distance_between_the_centres_Å": 2.539, "bond_order_between_the_centres": 0.0, "centre's_charge_e": {"intrinsic": 1.49, "Bader": 1.7}, "dipole_moment_D": 0.0, "highest_filled_level_eV": -9.09, "orbital_gap_eV": 8.37, "zero_point_energy_kJ_per_mol": 28.3, "entropy_at_298_K_J_per_mol_K": 363, "strongest_harmonic_infrared_bands_[cm⁻¹,km/mol]": [[112, 6], [305, 10], [320, 44], [667, 255], [885, 797]], "atoms_Å": "Be 0.000 0.000 0.000; Cl 1.410 -0.227 -1.131; Cl -0.590 1.629 0.984; Be -1.964 0.314 1.579; Cl -3.372 0.540 2.712; Cl -1.376 -1.315 0.593"}}, {"species": "BeCl2", "name": "beryllium dichloride", "formula": "BeCl2", "spin": "singlet", "starts_relaxed": {"by the learned potential": 8, "by DFT, until clearly higher": 3}, "in_PBE0-D3(BJ)": {"bonds_to_the_centre": [{"ligand": "Cl", "count": 2, "distances_Å": {"Be–Cl": 1.797}, "bond_order": 0.52, "relaxed_force_constant_N_per_m": 317, "ligand's_intrinsic_charge_e": -0.76}], "angles_degrees": {"Cl–Be–Cl": [180]}, "centre's_charge_e": {"intrinsic": 1.52, "Bader": 1.7}, "dipole_moment_D": 0.0, "highest_filled_level_eV": -9.59, "orbital_gap_eV": 8.92, "zero_point_energy_kJ_per_mol": 12.0, "entropy_at_298_K_J_per_mol_K": 252, "strongest_harmonic_infrared_bands_[cm⁻¹,km/mol]": [[239, 86], [1139, 429]], "atoms_Å": "Be 0.000 0.000 0.000; Cl -1.547 0.350 0.845; Cl 1.547 -0.350 -0.845"}}], "notes_on_the_results": {"remarks": ["The dimer is bridged by 2 Cl."]}, "run_times": ["search over shapes, conformers and spins, with the learned potential OrbMol-v2, 2 runs (3 to 6 atoms): 12 to 64 s each on 4 vCPUs (AMD EPYC, Intel Xeon).", "PBE0-D3(BJ) relaxations and vibrations, in the DFT code, 2 runs (3 to 6 atoms): 17 to 90 s each on 4 vCPUs (AMD EPYC).", "single points in four functionals, with PBE0's charges and bond orders, in the DFT code, 2 runs (3 to 6 atoms): 11 to 22 s each on 4 vCPUs (AMD EPYC).", "CCSD(T) in a triple-zeta basis, and MP2 in a quadruple-zeta one, in the DFT code (6 atoms): 30 s on 8 vCPUs (AMD EPYC).", "CCSD(T) in a triple-zeta basis, and MP2 in a quadruple-zeta one, in the DFT code (3 atoms): 4 s on 4 vCPUs (AMD EPYC)."]}